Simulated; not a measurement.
{"formula": "ZnNi(CN)4", "space_group": "P4_2/mcm", "property": "infrared spectrum", "method": {"name": "r²SCAN, from the harmonic vibrations at Γ and the Born charges", "program": "dft", "known_error": "In our tests of r²SCAN on 200 measured infrared and Raman lines of 41 crystals, half of the frequencies were within 1.6% and nine in ten within 7%, soft ones worst, but no intensity was compared with a measurement."}, "notes": ["By symmetry, the optical modes are 4A1g + 2B1g + 5B2g + 7Eg, seen in Raman spectra alone; 5A2u + 8Eu, seen in infrared spectra alone; and 2A1u + 2A2g + 5B1u + 2B2u, seen in neither.", "Only a few kinds of bond are examined in naming a mode's motion, so it may also stretch others.", "The lines are at their harmonic, transverse frequencies. Stability away from Γ wasn't calculated. Intensities are areas, averaged over directions and for a mole of the formula as it's written. A relative one has the largest as 100, and is null where symmetry forbids the line. Brackets give the direction of the field that is absorbed. Only the main shares of the kinetic energy are given.", "The remaining notes are on the crystal's structure and ground state.", "The gap in r²SCAN is typically 20 to 30% too narrow, by our tests."], "caution": "Some of these results are doubtful; see the notes after them.", "structure": {"cell": {"a": 5.231, "c": 12.982}, "sites": [["Zn", "2b", 0, 0, 0.25], ["Ni", "2c", 0.5, 0.5, 0], ["C", "8o", 0.3242, 0.3242, 0.0989], ["N", "8o", 0.2108, 0.2108, 0.1603]], "relaxed_in": "r²SCAN", "starting_structure": "a calculated one from the Open Quantum Materials Database"}, "values": {"infrared_active_lines": 13, "strongest_line_cm-1": 2228, "its_intensity_km_per_mol": 910, "total_intensity_km_per_mol": 2221, "highest_polar_longitudinal_frequency_cm-1": 2247, "lines": [{"frequency_cm-1": 52, "symmetry": "Eu (⊥ c)", "relative_intensity": 0, "raman_active": false, "kinetic_energy": "Ni 53%, C 24%"}, {"frequency_cm-1": 67, "symmetry": "Eg", "relative_intensity": null, "raman_active": true, "kinetic_energy": "N 67%, C 27%", "motion": "shifts CN groups"}, {"frequency_cm-1": 95, "symmetry": "A2g", "relative_intensity": null, "raman_active": false, "kinetic_energy": "N 70%, C 30%", "motion": "shifts CN groups"}, {"frequency_cm-1": 109, "symmetry": "Eg", "relative_intensity": null, "raman_active": true, "kinetic_energy": "N 56%, C 31%", "motion": "shifts CN groups"}, {"frequency_cm-1": 123, "symmetry": "B2u", "relative_intensity": null, "raman_active": false, "kinetic_energy": "N 84%, C 16%", "motion": "shifts CN groups"}, {"frequency_cm-1": 137, "symmetry": "Eu (⊥ c)", "relative_intensity": 0, "raman_active": false, "kinetic_energy": "N 80%", "motion": "shifts CN groups"}, {"frequency_cm-1": 148, "symmetry": "B1u", "relative_intensity": null, "raman_active": false, "kinetic_energy": "N 43%, C 29%, Ni 29%", "motion": "shifts CN groups"}, {"frequency_cm-1": 154, "symmetry": "B1g", "relative_intensity": null, "raman_active": true, "kinetic_energy": "N 57%, C 43%", "motion": "shifts CN groups"}, {"frequency_cm-1": 181, "symmetry": "Eg", "relative_intensity": null, "raman_active": true, "kinetic_energy": "Zn 75%"}, {"frequency_cm-1": 183, "symmetry": "B2g", "relative_intensity": null, "raman_active": true, "kinetic_energy": "Zn 62%, N 32%"}, {"frequency_cm-1": 188, "symmetry": "A1u", "relative_intensity": null, "raman_active": false, "kinetic_energy": "N 80%, C 20%", "motion": "shifts CN groups"}, {"frequency_cm-1": 199, "symmetry": "Eu (⊥ c)", "relative_intensity": 13, "raman_active": false, "kinetic_energy": "N 71%", "motion": "shifts CN groups"}, {"frequency_cm-1": 202, "symmetry": "A2u (∥ c)", "relative_intensity": 8, "raman_active": false, "kinetic_energy": "N 45%, Zn 44%"}, {"frequency_cm-1": 208, "symmetry": "A1g", "relative_intensity": null, "raman_active": true, "kinetic_energy": "N 88%", "motion": "shifts CN groups"}, {"frequency_cm-1": 226, "symmetry": "B2g", "relative_intensity": null, "raman_active": true, "kinetic_energy": "N 60%, Zn 31%", "motion": "shifts CN groups"}, {"frequency_cm-1": 246, "symmetry": "Eu (⊥ c)", "relative_intensity": 9, "raman_active": false, "kinetic_energy": "Ni 42%, Zn 41%"}, {"frequency_cm-1": 252, "symmetry": "B1u", "relative_intensity": null, "raman_active": false, "kinetic_energy": "N 57%, Ni 38%"}, {"frequency_cm-1": 278, "symmetry": "A2u (∥ c)", "relative_intensity": 1, "raman_active": false, "kinetic_energy": "Ni 40%, N 35%, Zn 21%"}, {"frequency_cm-1": 325, "symmetry": "A2g", "relative_intensity": null, "raman_active": false, "kinetic_energy": "C 70%, N 30%", "motion": "turns CN groups"}, {"frequency_cm-1": 332, "symmetry": "Eg", "relative_intensity": null, "raman_active": true, "kinetic_energy": "C 63%, N 37%", "motion": "turns CN groups"}, {"frequency_cm-1": 340, "symmetry": "B1g", "relative_intensity": null, "raman_active": true, "kinetic_energy": "C 57%, N 43%", "motion": "turns CN groups"}, {"frequency_cm-1": 353, "symmetry": "Eg", "relative_intensity": null, "raman_active": true, "kinetic_energy": "C 68%, N 31%", "motion": "turns CN groups"}, {"frequency_cm-1": 421, "symmetry": "B2u", "relative_intensity": null, "raman_active": false, "kinetic_energy": "C 84%, N 16%", "motion": "turns CN groups"}, {"frequency_cm-1": 426, "symmetry": "A1u", "relative_intensity": null, "raman_active": false, "kinetic_energy": "C 80%, N 20%", "motion": "turns CN groups"}, {"frequency_cm-1": 477, "symmetry": "A2u (∥ c)", "relative_intensity": 15, "raman_active": false, "kinetic_energy": "C 75%, N 22%"}, {"frequency_cm-1": 477, "symmetry": "Eu (⊥ c)", "relative_intensity": 6, "raman_active": false, "kinetic_energy": "C 69%, Ni 16%", "motion": "turns CN groups"}, {"frequency_cm-1": 485, "symmetry": "Eu (⊥ c)", "relative_intensity": 10, "raman_active": false, "kinetic_energy": "C 73%, N 22%", "motion": "turns CN groups"}, {"frequency_cm-1": 490, "symmetry": "B1u", "relative_intensity": null, "raman_active": false, "kinetic_energy": "C 75%, N 25%", "motion": "turns CN groups"}, {"frequency_cm-1": 519, "symmetry": "B2g", "relative_intensity": null, "raman_active": true, "kinetic_energy": "C 87%", "motion": "turns CN groups"}, {"frequency_cm-1": 519, "symmetry": "A1g", "relative_intensity": null, "raman_active": true, "kinetic_energy": "C 88%", "motion": "turns CN groups"}, {"frequency_cm-1": 557, "symmetry": "Eg", "relative_intensity": null, "raman_active": true, "kinetic_energy": "N 52%, C 43%", "motion": "shifts CN groups"}, {"frequency_cm-1": 563, "symmetry": "B2g", "relative_intensity": null, "raman_active": true, "kinetic_energy": "N 51%, C 42%", "motion": "shifts CN groups"}, {"frequency_cm-1": 564, "symmetry": "A1g", "relative_intensity": null, "raman_active": true, "kinetic_energy": "N 55%, C 45%", "motion": "shifts CN groups"}, {"frequency_cm-1": 598, "symmetry": "Eu (⊥ c)", "relative_intensity": 0, "raman_active": false, "kinetic_energy": "Ni 35%, C 35%, N 27%", "motion": "stretches Ni–C"}, {"frequency_cm-1": 602, "symmetry": "A2u (∥ c)", "relative_intensity": 0, "raman_active": false, "kinetic_energy": "C 36%, Ni 33%, N 28%", "motion": "stretches Ni–C"}, {"frequency_cm-1": 604, "symmetry": "B1u", "relative_intensity": null, "raman_active": false, "kinetic_energy": "C 37%, Ni 33%, N 29%", "motion": "stretches Ni–C"}, {"frequency_cm-1": 2228, "symmetry": "Eu (⊥ c)", "relative_intensity": 100, "raman_active": false, "kinetic_energy": "C 54%, N 46%", "motion": "stretches C–N"}, {"frequency_cm-1": 2231, "symmetry": "A2u (∥ c)", "relative_intensity": 82, "raman_active": false, "kinetic_energy": "C 54%, N 46%", "motion": "stretches C–N"}, {"frequency_cm-1": 2241, "symmetry": "Eg", "relative_intensity": null, "raman_active": true, "kinetic_energy": "C 55%, N 45%", "motion": "stretches C–N"}, {"frequency_cm-1": 2249, "symmetry": "B1u", "relative_intensity": null, "raman_active": false, "kinetic_energy": "C 54%, N 46%", "motion": "stretches C–N"}, {"frequency_cm-1": 2271, "symmetry": "B2g", "relative_intensity": null, "raman_active": true, "kinetic_energy": "C 55%, N 45%", "motion": "stretches C–N"}, {"frequency_cm-1": 2274, "symmetry": "A1g", "relative_intensity": null, "raman_active": true, "kinetic_energy": "C 55%, N 45%", "motion": "stretches C–N"}]}, "ground_state": {"method": "r²SCAN", "program": "dft", "energy_above_hull_meV_per_atom": 239, "magnetic_order": "none"}, "notes_on_the_results": {"notes": ["The second strongest line, at 2231 cm⁻¹, is 82% as strong as the strongest, so a small error could make them change places.", "The Born charges, as means over directions and each element's atoms, are 2.34 for Zn, −0.51 for Ni, 0.57 for C and −1.03 for N. A line's dipole needn't follow from the mean Born charges, since their principal values run from −0.99 to 0.41 for Ni, from 0.02 to 1.28 for C and from −2.08 to −0.47 for N."]}, "run_times": {"this_property": ["r²SCAN DFPT Γ-point phonons, permittivity and Born charges with their ground state (20 atoms, 32 k-points, further k-points of its own for the field's response): 35 s on 16 vCPUs (AMD EPYC)."]}}